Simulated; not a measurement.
{"formula": "Ba4Ag3Te", "space_group": "Pm", "property": "plasma frequency and Fermi velocity", "method": {"name": "r²SCAN", "program": "The DFT code and BoltzTraP2 26.3.1", "known_error": "In our tests on 28 metals, its plasma frequencies missed the measured ones by 13% in the median and were mostly too high, most of all in the magnets Fe and FeSn, at 1.7 and 2.6 times the measured."}, "notes": ["BoltzTraP2 interpolated the bands from 497 irreducible k-points. The sums over the Fermi surface are at 300 K, without spin–orbit coupling. The plasma frequency is Drude's, unscreened. All electrons are taken to have one mean free path λ, which isn't calculated. Correlations that make electrons heavier are left out.", "These are the figures of the magnetic order that is given, and can change much with that order."], "caution": "The crystal's structure or ground state is in some doubt; see the notes after the results.", "structure": {"cell": {"a": 6.693, "b": 5.083, "c": 8.846, "beta": 90.91}, "sites": [["Ba", "1a", 0, 0, 0], ["Ba", "1a", 0.2129, 0, 0.5162], ["Ba", "1b", 0.4908, 0.5, 0.8798], ["Ba", "1b", 0.6938, 0.5, 0.377], ["Ag", "1a", 0.5281, 0, 0.145], ["Ag", "1a", 0.7307, 0, 0.6613], ["Ag", "1b", 0.9571, 0.5, 0.7222], ["Te", "1b", 0.1821, 0.5, 0.2377]], "relaxed_in": "r²SCAN", "starting_structure": "a calculated one from the Open Quantum Materials Database"}, "values": {"plasma_frequency_eV": 1.75, "rms_fermi_velocity_1e5_m_per_s": 2.59, "resistivity_times_mean_free_path_1e-16_ohm_m2": 44.5, "lowest_plasma_frequency_eV": 1.5, "highest_plasma_frequency_eV": 2.04, "resistivity_times_mean_free_path_along_best_axis_1e-16_ohm_m2": 34.3, "resistivity_times_mean_free_path_along_worst_axis_1e-16_ohm_m2": 59.2, "spin_polarisation_of_current_percent": -2}, "ground_state": {"method": "r²SCAN", "program": "dft", "energy_above_hull_meV_per_atom": 104, "magnetic_order": "ferromagnetic", "kind_of_order_is_decided_in_this_method": false}, "notes_on_the_results": {"notes": ["The plasma frequency is 2.04 eV along b, 1.67 at 22° from the normal to the bc plane and 1.50 at 15° from [10−1], with a root mean square of 1.75.", "The resistivity times λ is 34.3 × 10⁻¹⁶ Ω m² along b, 46.8 at 17° from the normal to the bc plane and 59.2 at 17° from c, with a harmonic mean of 44.5.", "The mean plasma frequency is 1.23 eV for the majority spin and 1.25 eV for the minority spin, which add in squares. In these sums the two spins have 0.31 and 0.34 states per eV and atom, with root-mean-square velocities of 2.63 and 2.56 × 10⁵ m/s. With one relaxation time, the current's spin polarisation is 2%, in favour of the minority spin.", "The remaining notes are on the crystal's structure and ground state.", "The magnetic order is undecided, since no order with opposed spins was tried. DFT often gives a metal weak moments that the real one lacks, so this one's may not be real."]}, "run_times": {"this_property": ["r²SCAN single point with band energies, 5 runs (8 atoms, 280 k-points, spin-polarised): from 53 s (bands at 200 k-points) to 2.9 min (bands at 320 k-points) on 16 vCPUs, summing to 8.2 min.", "BoltzTraP2, band interpolation and Boltzmann transport, 3 runs (8 atoms, 8 bands): from 3 s (74 irreducible k-points) to 4 s (497 irreducible k-points) on 4 vCPUs (AMD EPYC), summing to 10 s.", "Together these used 2.2 vCPU-hours."]}}